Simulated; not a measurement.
{"formula": "Rb2Nb6VCl18", "space_group": "R-3", "property": "surface energy and band edges", "of": {"face": "(1 1 -2 0)", "termination": "half a plane of Cl, with 2 Cl at 0.72 Å, Cl at 1.32 Å, Nb at 1.62 Å, half a plane of Cl at 1.93 Å and NbCl at 2.09 Å beneath it as cut"}, "method": {"name": "r²SCAN+U (U = 1 eV on V) on a slab, with HSE06 for the band edges that are marked so", "program": "dft", "known_error": "Magnets with a gap are untested, and on ten faces of other crystals ionisation energies were on average 0.8 eV too low in r²SCAN and 0.4 eV off in HSE06, and up to 1.7 and 1.1 too low. No slab in those tests had a U."}, "notes": ["The slab was started in the crystal's magnetic order, and no other was tried at the face.", "The band edges are the crystal's own, and leave out the face's states in the gap.", "The moments are sizes, for each element's outermost atoms, however deep those lie. Each is within a sphere whose radius is about 0.4 of its atom's shortest bond, so a change in that bond at the face changes the value by that alone.", "The cut isn't flat, but goes round some atoms.", "The cut breaks 7.4 Rb–Cl (3.49 to 3.55 Å), 1.5 Nb–Cl (2.65 Å) and 1.5 V–Cl (2.56 Å) bonds per nm², for the two new faces together.", "With a U, the d or f electrons at a face may have several states, and no other was sought.", "The slab is bare and stoichiometric. A learned potential (PET-OMat) chose its cut and starting positions, from which r²SCAN+U relaxed it, with its middle held. A reconstruction may have been missed.", "The remaining notes are on the crystal's structure and ground state.", "In our tests on five chlorides and bromides, the gap in r²SCAN with a U was up to 1.5 eV too narrow.", "r²SCAN+U can choose the wrong magnetic order, or give one to a crystal that really has none."], "caution": "The crystal's structure or ground state is in some doubt; see the notes after the results.", "structure": {"cell": {"a": 9.256, "c": 25.409}, "sites": [["Rb", "6c", 0, 0, 0.277], ["Nb", "18f", 0.045, 0.2009, 0.5469], ["V", "3a", 0, 0, 0], ["Cl", "18f", 0.0242, 0.2374, 0.9418], ["Cl", "18f", 0.0471, 0.2469, 0.1672], ["Cl", "18f", 0.0521, 0.2364, 0.3894]], "relaxed_in": "r²SCAN+U (U = 1 eV on V)", "starting_structure": "a calculated one from the Materials Cloud three-dimensional crystals database, as copied in the data set Massive Atomic Diversity", "slab": {"atoms": 135, "thickness_A": 23.1, "surface_cell": {"a": 10.01, "b": 13.64, "gamma": 83.9}}}, "values": {"surface_energy_J_per_m2": 0.22, "ionisation_energy_eV": 5.4, "electron_affinity_eV": 4.26, "ionisation_energy_hse06_eV": 5.57, "electron_affinity_hse06_eV": 4.02, "gap_at_face_eV": 1.0, "filled_surface_states_above_valence_top_eV": 0.14, "tensile_surface_stress_averaged_over_directions_N_per_m": 0.3, "outer_atoms_move_out_from_slab_middle_A": {"Cl": 0.04}, "moment_within_spheres_of_topmost_atoms_μB": {"V": 2.43}, "their_moment_within_spheres_in_the_crystal_μB": {"V": 2.55}}, "ground_state": {"method": "r²SCAN+U", "program": "dft", "energy_above_hull_meV_per_atom": 0, "magnetic_order": "ferromagnetic", "kind_of_order_is_decided_in_this_method": false}, "notes_on_the_results": {"notes": ["The remaining notes are on the crystal's structure and ground state.", "The magnetic order is undecided, since the lowest states are too close to rank with confidence. The spins lie 9.3 Å or more apart and hardly couple, so they would be paramagnetic at all but the lowest temperatures."]}, "run_times": {"this_property": ["The learned potential PET-OMat, first guess at the structure, which DFT may not use (27 atoms): 10 s on 4 vCPUs (AMD EPYC).", "The learned potential PET-OMat, screening and relaxations of candidate slabs, 4 runs: from 64 s (at most 96 atoms, 1 face) to 5.9 min (at most 200 atoms, 6 faces) on 16 vCPUs (AMD EPYC), summing to 12 min.", "r²SCAN+U relaxation in a fixed cell, 8 runs (spin-polarised, cell with vacuum): from 80 s (54 atoms, 4 k-points, 6 steps) to 5.0 min (135 atoms, 4 k-points, 5 steps) on 16 vCPUs (AMD EPYC), summing to 24 min.", "r²SCAN+U relaxation in a fixed cell (135 atoms, 12 k-points, spin-polarised, cell with vacuum, 4 steps): 6.5 min on 32 vCPUs (AMD EPYC).", "r²SCAN+U single point, 16 runs (spin-polarised): from 20 s (27 atoms, 24 k-points) to 6.4 min (81 atoms, 24 k-points, cell with vacuum) on 16 vCPUs, summing to 27 min.", "r²SCAN+U single point (135 atoms, 24 k-points, spin-polarised, cell with vacuum): 7.7 min on 32 vCPUs (AMD EPYC).", "r²SCAN+U single point with band energies, 4 runs (spin-polarised): from 10 s (27 atoms, 16 k-points, bands at 1 k-point) to 6.3 min (135 atoms, 4 k-points, bands at 14 k-points, cell with vacuum) on 16 vCPUs (AMD EPYC), summing to 14 min.", "HSE06 single point with band energies (27 atoms, 16 k-points, bands at 2 k-points, spin-polarised): 83 s on 16 vCPUs (AMD EPYC).", "PBEsol+U single point (27 atoms, 9 k-points, spin-polarised): 15 s on 4 vCPUs (AMD EPYC).", "HSE06 single point (27 atoms, 16 k-points, spin-polarised): 3.2 min on 16 vCPUs (AMD EPYC).", "HSE06 single point, 3 runs (spin-polarised, cell with vacuum): from 4.1 min (54 atoms, 4 k-points) to 6.2 min (81 atoms, 2 k-points) on 16 vCPUs (AMD EPYC), summing to 15 min.", "HSE06 single point (81 atoms, 4 k-points, spin-polarised, cell with vacuum): 15 min on 32 vCPUs (Intel Xeon).", "Together these used 41 vCPU-hours.", "These runs were for 4 cuts of its faces together."]}}